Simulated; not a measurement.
{"formula": "La3PTe2", "space_group": "Immm", "property": "electric field gradients and quadrupole couplings", "method": {"name": "r²SCAN+rVV10", "program": "dft", "known_error": "In our tests on 74 crystals, 83 quadrupole couplings of various elements lay typically 10% from the measured ones, and within 25% four times in five, though small ones can be far off."}, "notes": ["The gradients are for atoms at rest. Vzz is the tensor's principal value of largest size. A coupling is the size of eQVzz/h, for the isotope's tabulated quadrupole moment Q (Stone, IAEA, INDC(NDS)-0833, 2021). A site's number counts its element's sites in the structure's order.", "Spin–orbit coupling is left out, which can move the gradients at and beside Te. In our tests it moved some heavy elements' by next to nothing, and Bi's in Bi₂Se₃ by over half."], "caution": "Some of these results are doubtful; see the notes after them.", "values": {"sites": {"La1": {"Vzz_1e21_V_per_m2": -4.3, "asymmetry": 0.16, "Vzz_axis": "along b (towards a neighbouring P)", "isotope": "139La", "quadrupole_coupling_size_MHz": 21.4, "highest_NQR_line_MHz": 4.57}, "La2": {"Vzz_1e21_V_per_m2": 1.95, "asymmetry": 0.47, "Vzz_axis": "along b (towards a neighbouring Te)", "isotope": "139La", "quadrupole_coupling_size_MHz": 9.72, "highest_NQR_line_MHz": 2.04}, "P": {"Vzz_1e21_V_per_m2": 2.48, "asymmetry": 0.2}, "Te": {"Vzz_1e21_V_per_m2": -3.61, "asymmetry": 0.71}}}, "structure": {"cell": {"a": 4.386, "b": 6.32, "c": 13.681}, "sites": [["La", "2a", 0, 0, 0], ["La", "4i", 0, 0, 0.355], ["P", "2d", 0.5, 0, 0.5], ["Te", "4j", 0.5, 0, 0.1737]], "relaxed_in": "r²SCAN+rVV10", "starting_structure": "a guess, made by putting other elements into a known structure and scaling its cell"}, "ground_state": {"method": "r²SCAN+rVV10", "program": "dft", "energy_above_hull_meV_per_atom": 23, "magnetic_order": "none"}, "notes_on_the_results": {"notes": ["At P and Te, a coarser mesh of k-points may change the gradient by up to a quarter, or by 0.04 × 10²¹ V/m² where it is small.", "The remaining notes are on the crystal's structure and ground state.", "Another structure of this formula, one from Alexandria in space group C2/m, lies 22 meV per atom below the crystal."]}, "run_times": {"this_property": ["r²SCAN+rVV10 single point with electric field gradients, 2 runs (6 atoms): 17 s (1,080 k-points) and 24 s (2,560 k-points) on 16 vCPUs (Intel Xeon)."]}}